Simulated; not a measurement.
{"formula": "IrPd12Pt3", "space_group": "P4/mmm", "property": "Bader charges", "method": {"name": "r²SCAN, with Bader's analysis of the density", "program": "our DFT code", "known_error": "In our tests on over 100 crystals, our DFT code's and VASP's mean charges of an element differed by 0.01 e in the median, and by about 0.3 e at most, in perchlorates, where our DFT code's match a calculation with all the electrons."}, "notes": ["A Bader charge is not an oxidation state: in a salt it's usually smaller, and in an alloy it also counts how the atoms share the space.", "Our own script averages the atoms' charges, and gives any maximum of the density on a bond between two like atoms of a non-metal or metalloid to those atoms.", "Electrons between the atoms, as in an electride, count as an atom's unless the density has a maximum there.", "The values leave out spin–orbit coupling.", "The remaining notes are on the crystal's structure and ground state.", "The magnetic orders were compared without spin–orbit coupling, which is strong on Pt, and can change which is lowest."], "caution": "The crystal's structure or ground state is in some doubt; see the notes after the results.", "values": {"mean_charges_e": {"Ir": -0.06, "Pd": 0.06, "Pt": -0.24}, "mean_basin_volumes_Å3": {"Ir": 16.3, "Pd": 14.3, "Pt": 16.9}}, "structure": {"cell": {"a": 3.904, "c": 15.657}, "sites": [["Ir", "1a", 0, 0, 0], ["Pd", "1c", 0.5, 0.5, 0], ["Pd", "1d", 0.5, 0.5, 0.5], ["Pd", "2h", 0.5, 0.5, 0.2487], ["Pd", "4i", 0, 0.5, 0.122], ["Pd", "4i", 0, 0.5, 0.3747], ["Pt", "1b", 0, 0, 0.5], ["Pt", "2g", 0, 0, 0.2486]], "relaxed_in": "r²SCAN", "starting_structure": "a calculated one from the Alexandria database"}, "ground_state": {"method": "r²SCAN", "program": "our DFT code", "energy_above_hull_meV_per_atom": 42, "magnetic_order": "ferromagnetic", "kind_of_order_is_decided_in_this_method": false}, "notes_on_the_results": {"notes": ["The remaining notes are on the crystal's structure and ground state.", "The magnetic order is undecided, since the lowest states are too close to rank with confidence. DFT often gives a metal weak moments that the real one lacks, so this one's may not be real.", "Spin–orbit coupling takes the ground state's largest spin moment from 0.62 to 0.17 μB."]}, "run_times": {"this_property": ["Our DFT code, r²SCAN single point with Bader charges (16 atoms, 864 k-points, spin-polarised): 1.8 min on 16 vCPUs (Intel Xeon)."]}}